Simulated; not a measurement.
{"formula": "V12PdSn3", "space_group": "Pmmm", "property": "relaxed structure and formation energy", "method": {"name": "r²SCAN", "program": "dft", "known_error": "On magnetic metals in our tests, it missed measured formation enthalpies by 0.08 eV per atom and volumes by 2% on average. Its competing phases and elements may have used any of our builds. Put on one zero, their energies agreed within 0.13 meV per atom in nine of ten, but about one magnetic run in fifty ended in another state."}, "notes": ["A learned potential took the relaxation's first steps, and DFT finished it. No distortion of lower symmetry was looked for, except any that an order of spins or orbitals brings, so the crystal may be unstable against one.", "The values with spin–orbit coupling rest on a further run, with no atom moved and the spins started along c. All the others leave it out.", "The hull is built from a list of measured and predicted phases of these elements, in the same method. Most of those were relaxed by a learned potential and then loosely by DFT, which in a few left the potential's cell as it was.", "In our tests the cohesive energies of 22 transition metals missed by 0.4 eV per atom on average, and a compound carries its elements' errors in proportion.", "The states at the Fermi level are averaged over about 0.1 eV.", "A label such as V1 counts that element's sites, in the structure's order.", "The formation energy is relative to bcc V, fcc Pd (ferromagnetic in r²SCAN, unlike the real metal; the moments lower that metal by about 10 meV per Pd atom) and grey Sn.", "Our list of phases has no other structure of this formula, so none was compared.", "r²SCAN puts grey tin, the reference for Sn, about 0.1 eV per atom too far below white tin, the metal (against the real difference in Mehl et al., arXiv:2010.07168). So a metal's formation energy can be about 0.1 eV too high for each Sn atom, as our fit to measured intermetallics also finds, with a wide scatter. That changes its energy above the hull only where elemental Sn is a competing phase.", "r²SCAN can give a metal moments that are too large, or that the real one lacks, and can choose the wrong order."], "caution": "Some of these results are doubtful; see the notes after them.", "values": {"formation_energy_eV_per_atom": -0.12, "energy_above_hull_meV_per_atom": 33, "cohesive_energy_eV_per_atom": 4.49, "band_gap_eV": 0.0, "states_at_fermi_level_per_eV_per_atom": 0.99, "unenhanced_sommerfeld_coefficient_mJ_per_K2_per_mol_of_atoms": 2.33, "density_g_per_cm3": 7.36, "volume_Å3_per_atom": 15.15, "magnetic_order": "antiferromagnetic", "kind_of_order_is_decided_in_this_method": true, "net_moment_μB_per_formula_unit": 0.0, "formation_energy_with_spin_orbit_eV_per_atom": -0.121, "band_gap_with_spin_orbit_eV": 0.0, "states_at_fermi_level_with_spin_orbit_per_eV_per_atom": 0.99, "dimensions_of_bonding": 3, "is_polar": false, "nearest_neighbours_Å": {"V–V": 2.34, "V–Pd": 2.69, "V–Sn": 2.75}, "neighbours": {"V1 and V3": "10 V (2 at 2.34 to 2.54 and 8 at 2.96 to 3.03 Å), 2 Pd at 2.73 to 2.76 Å and 2 Sn at 2.77 to 2.80 Å", "V2 and V4": "10 V (2 at 2.47 to 2.59 and 8 at 3.03 to 3.09 Å) and 4 Sn at 2.75 to 2.79 Å", "V5": "10 V (2 at 2.47 to 2.50 and 8 at 2.96 to 3.09 Å), 1 Pd at 2.69 Å and 3 Sn (2 at 2.77 and 1 at 2.82 Å)", "Pd": "12 V (4 at 2.69, 4 at 2.73 and 4 at 2.76 Å) [icosahedron]", "Sn1": "12 V (4 at 2.78, 4 at 2.79 and 4 at 2.82 Å) [icosahedron]", "Sn2": "12 V at 2.75 to 2.80 Å [icosahedron]"}, "lowest_mixture_of_other_formulas": [{"formula": "V3Sn", "space_group": "Pm-3n", "share_of_atoms": 0.712, "formation_energy_eV_per_atom": -0.147, "structure_is_from": "the Materials Project"}, {"formula": "V5Pd", "space_group": "C2/m", "share_of_atoms": 0.26, "formation_energy_eV_per_atom": -0.126, "structure_is_by_analogy": true}, {"formula": "Pd2Sn", "space_group": "Pnma", "share_of_atoms": 0.029, "formation_energy_eV_per_atom": -0.528, "structure_is_from": "the Materials Project"}], "energy_above_that_mixture_meV_per_atom": 33}, "structure": {"cell": {"a": 4.973, "b": 4.938, "c": 9.869}, "sites": [["V", "2m", 0, 0.2569, 0], ["V", "2n", 0, 0.2502, 0.5], ["V", "2s", 0.5, 0, 0.1188], ["V", "2s", 0.5, 0, 0.3688], ["V", "4x", 0.2516, 0.5, 0.2427], ["Pd", "1f", 0.5, 0.5, 0], ["Sn", "1h", 0.5, 0.5, 0.5], ["Sn", "2q", 0, 0, 0.2499]], "relaxed_in": "r²SCAN", "before_relaxation": {"source": "a guess, made by putting other elements into a known structure and scaling its cell", "space_group": "Pmmm", "cell": {"a": 4.911, "b": 4.917, "c": 9.905}, "sites": [["V", "2m", 0, 0.2578, 0], ["V", "2n", 0, 0.2439, 0.5], ["V", "2s", 0.5, 0, 0.1163], ["V", "2s", 0.5, 0, 0.369], ["V", "4x", 0.2559, 0.5, 0.2435], ["Pd", "1f", 0.5, 0.5, 0], ["Sn", "1h", 0.5, 0.5, 0.5], ["Sn", "2q", 0, 0, 0.2499]]}}, "notes_on_the_results": {"notes": ["In its magnetic order, a distortion shifts atoms by up to 0.01 Å, which is averaged out in the structure that is given."]}, "run_times": {"relaxation_and_ground_state": ["The learned potential PET-OMat, first guess at the structure, which DFT may not use (16 atoms): 13 s on 4 vCPUs (AMD EPYC).", "r²SCAN single point (16 atoms, 48 k-points, spin-polarised): 10 min on 4 vCPUs (Intel Xeon).", "r²SCAN single point, 3 runs (16 atoms, 180 k-points, spin-polarised, light settings): 55 s to 4.6 min each on 16 vCPUs, summing to 7.2 min.", "r²SCAN relaxation, 6 runs (spin-polarised): from 58 s (16 atoms, 180 k-points, 6 steps) to 3.3 min (32 atoms, 90 k-points, 6 steps) on 16 vCPUs, summing to 12 min.", "r²SCAN single point (16 atoms, 180 k-points, light settings): 19 s on 4 vCPUs (Intel Xeon).", "r²SCAN single point, 73 runs (spin-polarised): from 11 s (16 atoms, 196 k-points, light settings) to 9.3 min (32 atoms, 108 k-points, light settings) on 16 vCPUs, summing to 80 min.", "r²SCAN single point with band energies (32 atoms, 192 k-points, bands at 120 k-points, spin-polarised): 4.3 min on 16 vCPUs (Intel Xeon).", "r²SCAN single point with density of states (32 atoms, 54 k-points, 432-point k-mesh for the density of states, spin-polarised): 75 s on 16 vCPUs (AMD EPYC).", "r²SCAN+SOC single point with density of states (32 atoms, 54 k-points, 432-point k-mesh for the density of states): 4.1 min on 16 vCPUs (AMD EPYC).", "Together these used 30 vCPU-hours."]}}